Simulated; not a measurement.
{"formula": "PuPd2Si2", "space_group": "I4/mmm", "property": "surface energy and work function", "of": {"face": "(1 0 3)", "termination": "Pd, with Si at 0.27 Å beneath it as cut"}, "method": {"name": "r²SCAN on a slab", "program": "dft", "known_error": "In our r²SCAN tests on four faces of Fe and Ni, work functions were 0.25 to 1.0 eV too low, and Fe's mean surface energy matched measurement; other magnets' are untested."}, "notes": ["The slab was started in the crystal's magnetic order, and no other was tried at the face.", "Its f electrons can settle in other orbitals than the crystal's, which isn't checked directly. In our tests that moved a metal's surface energy by about 0.1 J/m², and made an oxide's far too high.", "The surface stress is rough: in our test on one face of a metal, it went from 0.8 to 1.9 N/m with the mesh and the thickness.", "The moments are sizes, for each element's outermost atoms, however deep those lie. Each is within a sphere whose radius is about 0.4 of its atom's shortest bond, so a change in that bond at the face changes the value by that alone.", "The slab is bare and stoichiometric. A learned potential (PET-OMat) chose its cut and starting positions, from which r²SCAN relaxed it. A reconstruction may have been missed, and no other thickness was tried.", "The values leave out spin–orbit coupling.", "The remaining notes are on the crystal's structure and ground state.", "A partly filled 5f shell has several states in r²SCAN, and a calculation can end in one that is up to 0.1 eV per atom above the lowest, with another gap and another ranking of the magnetic orders. In our tests, r²SCAN's volumes for metals with moments on plutonium ran from 6% too small to 10% too large.", "The ground state's moments on plutonium are the spins alone, without the orbital moments that spin–orbit coupling brings. The real moments on plutonium, and their order, may be quite different, and in many such metals they vanish.", "DFT can miss strong correlation in the 5f bands of plutonium, so the real states at the Fermi level may be quite different.", "r²SCAN can give a metal moments that are too large, or that the real one lacks, and can choose the wrong order."], "caution": "Some of these results are doubtful; see the notes after them.", "values": {"surface_energy_J_per_m2": 1.36, "work_function_eV": 4.0, "tensile_surface_stress_averaged_over_directions_N_per_m": 0.8, "outer_atoms_move_out_from_slab_middle_A": {"Pd": -0.28}, "moment_within_spheres_of_topmost_atoms_μB": {"Pu": 5.04}, "their_moment_within_spheres_in_the_crystal_μB": {"Pu": 4.9}}, "structure": {"cell": {"a": 4.138, "c": 10.077}, "sites": [["Pu", "2a", 0, 0, 0], ["Pd", "4d", 0, 0.5, 0.25], ["Si", "4e", 0, 0, 0.3843]], "relaxed_in": "r²SCAN", "starting_structure": "a calculated one from the Materials Project", "slab": {"atoms": 20, "thickness_A": 10.4, "surface_cell": {"a": 4.12, "b": 8.28, "gamma": 104.4}}}, "ground_state": {"method": "r²SCAN", "program": "dft", "energy_above_hull_meV_per_atom": 0, "magnetic_order": "antiferromagnetic"}, "notes_on_the_results": {"notes": ["The final run, on a finer mesh than the relaxation's, leaves forces of up to 0.14 eV/Å, so the moves are rough.", "The cut breaks 18.1 Pu–Pd (3.23 to 3.28 Å), 12.1 Pu–Si (3.15 Å), 6.0 Pd–Pd (2.93 Å), 6.0 Pd–Si (2.46 Å) and 3.0 Si–Si (2.33 Å) bonds per nm², for the two new faces together.", "The remaining notes are on the crystal's structure and ground state.", "In its magnetic order, a distortion strains the crystal by up to 0.3% and shifts atoms by up to 0.03 Å, which is averaged out in the structure that is given.", "Spin–orbit coupling takes the ground state's density of states at the Fermi level from 0.85 to 0.67 per eV per atom. So large a change may come from a sharp peak, and is then unreliable."]}, "run_times": {"this_property": ["The learned potential PET-OMat, first guess at the structure, which DFT may not use (10 atoms): 10 s on 4 vCPUs (AMD EPYC).", "The learned potential PET-OMat, screening and relaxations of candidate slabs, 4 runs (at most 96 atoms): from 36 s (1 face) to 1.9 min (12 faces) on 16 vCPUs, summing to 4.2 min.", "r²SCAN relaxation in a fixed cell, with its SCF unconverged, 6 runs (spin-polarised, cell with vacuum): from 9.3 min (20 atoms, 45 k-points) to 2.3 h (60 atoms, 25 k-points) on 16 vCPUs (AMD EPYC), summing to 6.7 h.", "r²SCAN relaxation in a fixed cell, with its SCF unconverged (60 atoms, 27 k-points, spin-polarised, cell with vacuum): 55 min on 32 vCPUs (Intel Xeon).", "r²SCAN relaxation in a fixed cell, 2 runs (spin-polarised, cell with vacuum): 40 min (20 atoms, 45 k-points, 5 steps) and 2.0 h (40 atoms, 35 k-points, 4 steps) on 32 vCPUs.", "r²SCAN relaxation in a fixed cell, 2 runs (spin-polarised, cell with vacuum, 4 steps): 15 min (20 atoms, 81 k-points) and 31 min (30 atoms, 45 k-points) on 16 vCPUs (AMD EPYC).", "r²SCAN single point, with its SCF unconverged, 4 runs (spin-polarised, cell with vacuum): from 15 min (20 atoms, 196 k-points) to 40 min (40 atoms, 70 k-points) on 16 vCPUs, summing to 98 min.", "r²SCAN single point, 5 runs (spin-polarised): from 9.8 min (10 atoms, 1,764 k-points) to 73 min (30 atoms, 98 k-points, cell with vacuum) on 32 vCPUs, summing to 2.7 h.", "r²SCAN single point, 3 runs (spin-polarised): from 3.7 min (10 atoms, 1,274 k-points) to 11 min (20 atoms, 630 k-points) on 16 vCPUs (AMD EPYC), summing to 23 min.", "r²SCAN relaxation in a fixed cell, out of memory (60 atoms, 25 k-points, spin-polarised, cell with vacuum): 6 s on 32 vCPUs (AMD EPYC).", "Together these used 353 vCPU-hours.", "These runs were for 6 cuts of its faces together."]}}